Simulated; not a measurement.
{"formula": "Na4Be(NH2)6", "space_group": "Fdd2", "property": "spin–orbit splittings at the band edges", "method": {"name": "r²SCAN with spin–orbit coupling", "program": "dft", "known_error": "In our tests on 11 semiconductors with no atom heavier than tellurium, r²SCAN's split-off energies were typically 5% under the measured ones (in Carrier and Wei, arXiv:cond-mat/0403409), while its gaps are usually too narrow, and its spin splittings have had only one test against measurement (Sakano et al., arXiv:1205.3005)."}, "notes": ["The bands, and so the gap, were made self-consistent with spin–orbit coupling, with no atom moved.", "The remaining notes are on the crystal's structure and ground state.", "The gap in r²SCAN is typically 20 to 30% too narrow, by our tests."], "values": {"r²SCAN_gap_without_the_coupling_eV": 2.76, "r²SCAN_gap_with_the_coupling_eV": 2.76, "valence_top_at": "Γ", "conduction_bottom_at": "Γ", "valence_spin_splitting_meV": 0, "valence_spin_splitting_coefficient_α_eV_Å": "under 0.05", "conduction_spin_splitting_meV": 0, "conduction_spin_splitting_coefficient_α_eV_Å": "under 0.05"}, "structure": {"cell": {"a": 7.762, "b": 21.484, "c": 10.081}, "sites": [["Na", "16b", 0.0175, 0.1008, 0], ["Na", "16b", 0.0515, 0.2536, 0.4276], ["Be", "8a", 0, 0, 0.8224], ["N", "16b", -0.0016, 0.4149, 0.7333], ["N", "16b", 0.0074, 0.434, 0.2228], ["N", "16b", 0.0693, 0.2572, 0.1779], ["H", "16b", 0.0087, 0.2154, 0.1901], ["H", "16b", 0.0121, 0.4419, 0.1231], ["H", "16b", 0.0214, 0.0739, 0.3307], ["H", "16b", 0.0271, 0.2144, 0.6454], ["H", "16b", 0.0909, 0.0971, 0.7317], ["H", "16b", 0.0955, 0.383, 0.7405]], "relaxed_in": "r²SCAN", "starting_structure": "a calculated one from the Open Quantum Materials Database"}, "ground_state": {"method": "r²SCAN", "program": "dft", "energy_above_hull_meV_per_atom": 0, "magnetic_order": "none"}, "notes_on_the_results": {"notes": ["Without the coupling, neither edge is a threefold level that lies clear of the other bands, so no split-off energy is given.", "Spins at the valence edge: the band's two branches lie within 1 meV of each other. Near Γ they have no splitting that is linear in k, or one with a coefficient under 0.05 eV Å.", "Spins at the conduction edge: the band's two branches lie within 1 meV of each other. Near Γ they have no splitting that is linear in k, or one with a coefficient under 0.05 eV Å."]}, "run_times": {"this_property": ["r²SCAN+SOC single point with band energies (46 atoms, 32 k-points, with a search for the band edges over many further k-points): 2.1 min on 16 vCPUs (Intel Xeon)."]}}